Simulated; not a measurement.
{"formula": "Y2O2S", "space_group": "P-3m1", "property": "electronic permittivity and Born charges", "method": {"name": "HSE06 perturbation theory, with the ions held, on the structure from r²SCAN", "program": "dft", "known_error": "In our tests of HSE06 on 19 crystals without moments, the electronic permittivity was typically 2% from the measured one, and at worst 35% too low."}, "notes": ["The indices and the reflectance, at normal incidence, hold well below the gap and above the vibrations, and the polarisability is by Clausius and Mossotti's relation. A single permittivity is a mean over directions, and the single index and the reflectance follow from the mean electronic permittivity. The principal indices are listed lowest first, and the birefringence is their spread.", "Tensors have x along a and y in the plane of a and b, and a Born tensor is that of the atom at its site's listed position, with a row for each direction of the field.", "The structure's stability wasn't tested in HSE06.", "The remaining notes are on the crystal's structure and ground state.", "The gap in r²SCAN is typically 20 to 30% too narrow, by our tests."], "values": {"electronic_permittivity": 4.53, "refractive_index": 2.13, "principal_refractive_indices": [2.12, 2.132, 2.132], "birefringence": 0.011, "reflectance_below_the_gap": 0.13, "electronic_polarisability_Å3_per_formula_unit": 10.6, "electronic_permittivity_tensor": [[4.54, 0, 0], [0, 4.54, 0], [0, 0, 4.5]], "born_charges_e": [{"site": "Y", "mean": 3.73, "tensor": [[3.68, 0, 0], [0, 3.68, 0], [0, 0, 3.82]]}, {"site": "O", "mean": -2.63, "tensor": [[-2.59, 0, 0], [0, -2.59, 0], [0, 0, -2.69]]}, {"site": "S", "mean": -2.2, "tensor": [[-2.17, 0, 0], [0, -2.17, 0], [0, 0, -2.26]]}]}, "measured": ["Measured: refractive index 2.16.", "Measured: refractive index 2.15."], "structure": {"cell": {"a": 3.792, "c": 6.6}, "sites": [["Y", "2d", "1/3", "2/3", 0.2831], ["O", "2d", "1/3", "2/3", 0.6292], ["S", "1a", 0, 0, 0]], "relaxed_in": "r²SCAN", "starting_structure": "a calculated one from the Materials Project"}, "ground_state": {"method": "r²SCAN", "program": "dft", "energy_above_hull_meV_per_atom": 0, "magnetic_order": "none"}, "run_times": {"this_property": ["HSE06 single point (5 atoms, 36 k-points): 4 s on 16 vCPUs (AMD EPYC).", "HSE06 DFPT permittivity and Born charges with their ground state (5 atoms, 36 k-points, further k-points of its own for the field's response): 19 s on 16 vCPUs (AMD EPYC).", "Together these used 6.1 vCPU-minutes."]}}